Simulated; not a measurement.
{"formula": "Ba2IrPdGa6", "space_group": "R-3m", "property": "electric field gradients and quadrupole couplings", "method": {"name": "r²SCAN", "program": "our DFT code", "known_error": "These runs use's own PAW data, which differ from the ground state's."}, "notes": ["The gradients are for atoms at rest. Vzz is the tensor's principal value of largest size. A coupling is the size of eQVzz/h, for the isotope's tabulated quadrupole moment Q (Stone, IAEA, INDC(NDS)-0833, 2021).", "Spin–orbit coupling is left out, which can move the gradients at and beside Ir. In our tests it moved some heavy elements' by next to nothing, and Bi's in Bi₂Se₃ by over half."], "caution": "Some of these results are doubtful; see the notes after them.", "values": {"sites": {"Ba": {"Vzz_1e21_V_per_m2": -9.4, "asymmetry": 0.0, "isotope": "137Ba", "quadrupole_coupling_size_MHz": 53.7, "highest_NQR_line_MHz": 26.8}, "Ir": {"Vzz_1e21_V_per_m2": 4.99, "asymmetry": 0.0, "Vzz_axis": "along c", "isotope": "191Ir", "quadrupole_coupling_size_MHz": 98.5, "highest_NQR_line_MHz": 49.2}, "Pd": {"Vzz_1e21_V_per_m2": 4.25, "asymmetry": 0.0, "isotope": "105Pd", "quadrupole_coupling_size_MHz": 67.8, "highest_NQR_line_MHz": 20.3}, "Ga": {"Vzz_1e21_V_per_m2": -10.7, "asymmetry": 0.38, "isotope": "69Ga", "quadrupole_coupling_size_MHz": 44.2, "highest_NQR_line_MHz": 22.6}}}, "structure": {"cell": {"a": 6.605, "c": 17.768}, "sites": [["Ba", "6c", 0, 0, 0.207], ["Ir", "3a", 0, 0, 0], ["Pd", "3b", 0, 0, 0.5], ["Ga", "18h", 0.1346, 0.8654, 0.6145]], "relaxed_in": "r²SCAN", "starting_structure": "a calculated one from the Alexandria database"}, "ground_state": {"method": "r²SCAN", "program": "our DFT code", "energy_above_hull_meV_per_atom": 32, "magnetic_order": "none"}, "notes_on_the_results": {"notes": ["By Löwdin's projections in our DFT code, Ir's d orbitals hold 8.13 electrons, and dxy + dx²−y² − (dxz + dyz)/2 − dz² is −0.14, with z along the axis of Vzz. These counts move charge from anions to cations, so they compare only between sites with like neighbours, and to about 0.03 electron. A positive imbalance makes Vzz more positive, but uneven p orbitals, which aren't counted, often outweigh it.", "The gradient at Pd is what is left of large parts that cancel. In our repeats of gradients over 0.3 × 10²¹ V/m² that passed our other checks, our DFT code's and VASP's sizes differed by over a quarter at 3 of 36 sites of Pd.", "The gradient at Ir is less sure than the known error says.", "At Ba, Pd and Ga, a coarser mesh of k-points may change the gradient by up to a quarter, or by 0.04 × 10²¹ V/m² where it is small."]}, "run_times": {"this_property": ["Our DFT code, r²SCAN single point with electric field gradients (10 atoms, 2,000 k-points): 2.3 min on 4 vCPUs (Intel Xeon).", "Our DFT code, r²SCAN single point with electric field gradients on a coarser k-mesh as a check (10 atoms, 1,024 k-points): 39 s on 4 vCPUs (Intel Xeon).", "Our DFT code, r²SCAN single point (10 atoms, 432 k-points): 33 s on 4 vCPUs (Intel Xeon).", "Together these used 14 vCPU-minutes."]}}